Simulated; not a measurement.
{"formula": "C24H24Cl2CuN8O10", "space_group": "P-1", "property": "effective masses", "method": {"name": "r²SCAN+rVV10 without spin–orbit coupling or phonons, as the bare bands' conductivity masses, averaged over each edge's carriers at 300 K", "program": "The DFT code and BoltzTraP2 26.3.1"}, "notes": ["A carrier's mass is the harmonic mean over directions.", "The distance to the next band is the least at one k-point, among the states within 0.1 eV of the edge.", "A density-of-states mass is that of one band with both spins which would hold as many carriers.", "The moments are held in their order, which a real crystal may have lost at 300 K. Another order, even of nearly the same energy, can halve or double a heavy mass.", "Values are capped at 50 mₑ. A heavier mass is only rough, and the interpolation's noise can make it far too light.", "Coordinates of k are in the reciprocal axes of the conventional cell.", "The remaining notes are on the crystal's structure and ground state.", "Without a U, the gap in r²SCAN+rVV10 of a compound with moments on an open d shell can be several times too narrow.", "r²SCAN+rVV10 can choose the wrong magnetic order, or give one to a crystal that really has none."], "caution": "Some of these results are doubtful; see the notes after them.", "structure": {"cell": {"a": 7.536, "b": 7.578, "c": 12.305, "alpha": 88.35, "beta": 83.86, "gamma": 75.53}, "sites": [["Cu", "1a", 0, 0, 0], ["C", "2i", 0.0131, 0.4073, 0.7748], ["C", "2i", 0.0179, 0.4231, 0.2782], ["C", "2i", 0.0741, 0.5871, 0.6207], ["C", "2i", 0.136, 0.1162, 0.798], ["C", "2i", 0.1958, 0.4298, 0.5717], ["C", "2i", 0.2261, 0.2656, 0.6231], ["C", "2i", 0.2338, 0.9261, 0.7967], ["C", "2i", 0.2645, 0.6612, 0.9002], ["C", "2i", 0.3527, 0.1959, 0.0391], ["C", "2i", 0.3648, 0.8368, 0.715], ["C", "2i", 0.3975, 0.5639, 0.8226], ["C", "2i", 0.4477, 0.6536, 0.729], ["O", "2i", 0.1036, 1.0041, 0.3361], ["O", "2i", 0.2385, 0.0815, 0.0826], ["O", "2i", 0.253, 0.6993, 0.3755], ["O", "2i", 0.3568, 0.942, 0.4423], ["O", "2i", 0.4049, 0.8749, 0.253], ["N", "2i", 0.0188, 0.1822, 0.884], ["N", "2i", 0.0578, 0.6397, 0.1281], ["N", "2i", 0.1365, 0.2556, 0.7252], ["N", "2i", 0.1855, 0.8381, 0.8883], ["H", "2i", 0.0547, 0.7161, 0.5778], ["H", "2i", 0.1094, 0.305, 0.2374], ["H", "2i", 0.2188, 0.5987, 0.9749], ["H", "2i", 0.2663, 0.4393, 0.4914], ["H", "2i", 0.308, 0.3314, 0.0762], ["H", "2i", 0.2928, 0.0117, 0.1439], ["H", "2i", 0.3163, 0.1433, 0.5878], ["H", "2i", 0.3425, 0.2099, 0.9512], ["H", "2i", 0.4038, 0.9068, 0.6423], ["H", "2i", 0.4967, 0.1366, 0.0512], ["H", "2i", 0.4604, 0.4207, 0.8346], ["H", "2i", 0.4495, 0.4203, 0.3326], ["Cl", "2i", 0.2781, 0.88, 0.3529]], "relaxed_in": "r²SCAN+rVV10", "starting_structure": "a measured one from the Crystallography Open Database"}, "values": {"electron_mass_mₑ": "over 50", "electron_masses_by_direction_mₑ": {"at 13° from [10−1]": "over 50", "at 13° from the normal to the ac plane": "over 50", "at 23° from a": "over 50"}, "electron_density_of_states_mass_mₑ": 15, "effective_density_of_conduction_states_at_300_K_per_cm3": 1.4e+21, "conduction_bottom_at": "zone-boundary point k = (0, 0.5, 0)", "distance_to_the_next_conduction_band_of_its_spin_eV": 0.69, "distance_to_the_conduction_bottom_of_the_other_spin_eV": 0.65, "hole_mass_mₑ": "over 50", "hole_masses_by_direction_mₑ": {"at 17° from b": "over 50", "at 15° from c": "over 50", "at 4° from the normal to the bc plane": "over 50"}, "hole_density_of_states_mass_mₑ": 15, "effective_density_of_valence_states_at_300_K_per_cm3": 1.4e+21, "valence_top_at": "zone-boundary point k = (0, 0, 0.5)", "distance_to_the_next_valence_band_of_its_spin_eV": 0.0, "distance_to_the_valence_top_of_the_other_spin_eV": 0.03}, "ground_state": {"method": "r²SCAN+rVV10", "program": "dft", "energy_above_hull_meV_per_atom": 493, "magnetic_order": "ferromagnetic", "kind_of_order_is_decided_in_this_method": false}, "notes_on_the_results": {"notes": ["Electrons, whose edge lies at the zone-boundary point k = (0, 0.5, 0): 5300 mₑ at 13° from [10−1], 16000 at 13° from the normal to the ac plane and 65000 at 23° from a, with a harmonic mean of 11000. Their density-of-states mass, that of one band with both spins which would hold as many carriers as all their valleys do, is 14.7 mₑ. At the edge's own wavevector, the next band of its spin lies 0.83 eV higher. Among the states within 0.1 eV of the edge, that vertical distance falls to about 0.69 eV. The other spin's edge lies about 0.65 eV higher.", "Holes, whose edge lies at the zone-boundary point k = (0, 0, 0.5): 68 mₑ at 17° from b, 160 at 15° from c and 250 at 4° from the normal to the bc plane, with a harmonic mean of 120. Their density-of-states mass, that of one band with both spins which would hold as many carriers as all their valleys do, is 14.9 mₑ. At the edge's own wavevector, the next band of its spin lies 0.14 eV lower. Among the states within 0.1 eV of the edge, that vertical distance falls to zero. The other spin's edge lies about 0.03 eV lower.", "HSE06 puts the conduction bottom at zone-boundary point k = (0.5, 0, 0.5), so the electrons' masses may differ from these.", "HSE06 puts the valence top at zone-boundary point k = (0, 0.5, 0.5), so the holes' masses may differ from these.", "The gap of these bands, 1.90 eV, is well under HSE06's, 3.28, but HSE06 can overstate the gaps of such compounds, so either may be the nearer.", "The remaining notes are on the crystal's structure and ground state.", "The magnetic order is undecided, since the lowest states are too close to rank with confidence. The spins lie 7.5 Å or more apart and hardly couple, so they would be paramagnetic at all but the lowest temperatures."], "on_the_method": {"known_error": "We have no test on magnets or on crystals of molecules or on bands as narrow as its electrons' and holes', whose masses depend strongly on the functional, and whose real carriers often hop as small polarons."}}, "run_times": {"this_property": ["r²SCAN+rVV10 single point with band energies, 5 runs (69 atoms, 64 k-points, spin-polarised): from 91 s (bands at 1 k-point) to 4.7 min (bands at 320 k-points) on 16 vCPUs (Intel Xeon), summing to 16 min.", "BoltzTraP2, band interpolation and Boltzmann transport (69 atoms, 7 bands, 239 irreducible k-points): 4 s on 4 vCPUs (AMD EPYC).", "Together these used 4.3 vCPU-hours."]}}